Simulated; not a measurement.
{"formula": "C9H3FMn2O6", "space_group": "C2/c", "property": "band gap and magnetic moments under pressure", "method": {"name": "r²SCAN+rVV10, from cells of slightly less and more volume with the shape and atoms relaxed, at 0 K", "program": "dft", "known_error": "In our tests of r²SCAN on nine mostly stiff crystals without moments, the gap's dE/d ln V was on average 1.0 eV from the measured one and its dE/dP 7 meV per GPa, though a soft crystal's error per GPa can be many times that, and those tests say nothing of a magnet's slopes."}, "notes": ["The remaining notes are on the crystal's structure and ground state.", "Without a U, the gap in r²SCAN+rVV10 of a compound with moments on an open d shell can be several times too narrow.", "r²SCAN+rVV10 can choose the wrong magnetic order, or give one to a crystal that really has none."], "caution": "Some of these results are doubtful; see the notes after them.", "values": {"gap_slope_with_pressure_meV_per_GPa": -164, "gap_slope_with_log_volume_eV": 4.63, "least_direct_gap_slope_with_log_volume_eV": 4.59, "log_moment_slope_with_log_volume": 0.04, "hydrostatic_bulk_modulus_GPa": 28.3}, "structure": {"cell": {"a": 10.499, "b": 19.202, "c": 5.183, "beta": 114.97}, "sites": [["Mn", "8f", 0.154, 0.0556, 0.1281], ["H", "4e", 0, 0.5399, 0.25], ["H", "8f", 0.1546, 0.2665, 0.1829], ["C", "4e", 0, 0.5964, 0.25], ["C", "4e", 0, 0.7408, 0.25], ["C", "4e", 0, 0.8186, 0.25], ["C", "8f", 0.0875, 0.2952, 0.9944], ["C", "8f", 0.0911, 0.3676, 0.9902], ["C", "8f", 0.1927, 0.4084, 0.2344], ["O", "8f", 0.0767, 0.1513, 0.979], ["O", "8f", 0.2199, 0.3916, 0.4837], ["O", "8f", 0.2519, 0.0392, 0.8357], ["F", "4e", 0, 0.0131, 0.25]], "relaxed_in": "r²SCAN+rVV10", "starting_structure": "a measured one from the Crystallography Open Database"}, "ground_state": {"method": "r²SCAN+rVV10", "program": "dft", "energy_above_hull_meV_per_atom": 166, "band_gap_eV": 2.08, "magnetic_order": "antiferromagnetic"}, "notes_on_the_results": {"notes": ["With 2% less and more volume (steps of 0.02 in ln V), and the shape and atoms relaxed, in the same magnetic order, the pressure changes by +0.59 and −0.54 GPa, which is a bulk modulus of 28.3 GPa. Each 1% of volume changes a by 1.00%, b by −0.02% and c by 0.20%, and the angles too.", "The r²SCAN+rVV10 gap changes by −93 meV when squeezed and by +92 meV when stretched, so dE/d ln V is 4.63 eV and dE/dP is −164.0 meV per GPa.", "The least direct gap changes by −93 meV when squeezed and by +91 meV when stretched, so its dE/d ln V is 4.59 eV and its dE/dP is −162.4 meV per GPa.", "The integral of the spin density's size, which is 0.46 μB per atom, changes by −0.07% when squeezed and by +0.07% when stretched, so d ln m/d ln V is 0.04.", "Its elastic constants didn't settle whether the structure is mechanically stable, and these results are for it with its symmetry kept."]}, "run_times": {"this_property": ["r²SCAN+rVV10 relaxation in a fixed cell, 7 runs (42 atoms, 80 k-points, spin-polarised): from 77 s (3 steps) to 3.0 min (8 steps) on 16 vCPUs, summing to 14 min.", "r²SCAN+rVV10 single point with band energies, 3 runs (42 atoms, 80 k-points, bands at 89 k-points, spin-polarised): 64 to 74 s each on 16 vCPUs (Intel Xeon), summing to 3.5 min.", "Together these used 4.6 vCPU-hours."]}}